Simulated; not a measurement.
{"formula": "FePd12Sb3", "space_group": "P4/mmm", "property": "magnetic ground state among collinear orders", "method": {"name": "r²SCAN", "program": "dft", "known_error": "On metals of V to Ni other than oxides and halides in our tests, it told rightly whether a magnet has a net moment or is an antiferromagnet in 82 of 96, made strong magnets' net moments 14% too large on average, and gave moments to 13 of 22 that have no magnetic order. Its competing phases and elements may have used any of our builds. Put on one zero, their energies agreed within 0.13 meV per atom in nine of ten, but about one magnetic run in fifty ended in another state."}, "notes": ["The moments are spins alone, and a site's is that within a sphere whose radius is about 0.4 of its atom's shortest bond.", "A label such as Pd1 counts that element's sites, in the structure's order.", "The values with spin–orbit coupling rest on a further run, with no atom moved and the spins started along c. All the others leave it out.", "Moments that are too large can reverse the polarisation's sign, as they do in iron.", "r²SCAN puts the magnetic metals Cr, Fe and Co too low in energy beside many of their compounds, so one that has been made can seem unstable, most of all where that element is among its competing phases.", "In our tests r²SCAN made most magnetic metals' net moments too large, a few by over half. A weak moment can be several times too large, and even a large one may not be real."], "caution": "Some of these results are doubtful; see the notes after them.", "values": {"magnetic_order": "ferromagnetic", "kind_of_order_is_decided_in_this_method": true, "net_moment_μB_per_formula_unit": 4.06, "magnetisation_T": 0.19, "site_moments_μB": {"Fe": 3.59, "Pd1": 0.21, "Pd4": 0.13}, "spin_polarisation_at_fermi_level_percent": -39, "with_spin_orbit": {"sizes_of_spin_moments_μB": {"Fe": 3.59, "Pd": {"from": 0.01, "to": 0.21}}, "net_spin_moment_μB_per_formula_unit": 4.12}, "without_it_on_the_same_k_points": {"sizes_of_spin_moments_μB": {"Fe": 3.59, "Pd": {"from": 0.01, "to": 0.21}}, "net_spin_moment_μB_per_formula_unit": 4.13}, "list_of_orders": [{"order": "parallel spins", "energy_meV_per_magnetic_atom": 0}, {"order": "spins opposed in none of the Fe–Fe pairs at 3.99 Å and all at 15.85 Å", "energy_meV_per_magnetic_atom": 4.5}, {"order": "spins opposed in 1/4 of the Fe–Fe pairs at 3.99 Å and none at 15.85 Å", "energy_meV_per_magnetic_atom": 23}, {"order": "spins opposed in half of the Fe–Fe pairs at 3.99 Å and none at 15.85 Å", "energy_meV_per_magnetic_atom": 40}, {"order": "spins opposed in all of the Fe–Fe pairs at 3.99 Å and none at 15.85 Å", "energy_meV_per_magnetic_atom": 44}]}, "structure": {"cell": {"a": 3.992, "c": 15.851}, "sites": [["Fe", "1a", 0, 0, 0], ["Pd", "1c", 0.5, 0.5, 0], ["Pd", "1d", 0.5, 0.5, 0.5], ["Pd", "2h", 0.5, 0.5, 0.2485], ["Pd", "4i", 0, 0.5, 0.1172], ["Pd", "4i", 0, 0.5, 0.3734], ["Sb", "1b", 0, 0, 0.5], ["Sb", "2g", 0, 0, 0.2392]], "relaxed_in": "r²SCAN", "starting_structure": "a calculated one from the Alexandria database"}, "ground_state": {"method": "r²SCAN", "program": "dft", "energy_above_hull_meV_per_atom": 46}, "notes_on_the_results": {"notes": ["By their coarse meshes of k-points, the list's energies can be several meV off.", "The polarisation is averaged over about 0.1 eV, and is negative since it favours the minority spin.", "This is the lowest state found from eight collinear starts. The list's distances and energies, per Fe, are from rougher runs with fewer k-points, on the structure relaxed from parallel spins. With the full k-points, and relaxed only where that promised a gain, the best other state lies 5.5 meV per Fe higher. The list leaves out further states, from +41 up."]}}